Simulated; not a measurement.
{"formula": "Ba2MgC6O6N6", "space_group": "R-3", "property": "quasiparticle band gap", "method": {"name": "G₀W₀ from r²SCAN, without phonons or spin–orbit coupling, but for the values that name the coupling", "program": "dft", "known_error": "In our tests on 25 oxides such as SnO₂, CaO and LaAlO₃, G₀W₀ from r²SCAN missed 12 measured band gaps by 0.4 eV on average, either way, and lay 0.3 above 13 edges of absorption."}, "notes": ["For the gap with spin–orbit coupling, each band edge is moved as the coupling moves it in r²SCAN.", "Excitons absorb light below this gap: by some tens of meV in a covalent semiconductor, by up to several tenths of an eV in an oxide, and by 1 to 4 eV where molecular ions or separate groups, such as NO₂⁻ or VO₄³⁻, hold them.", "The DFT code gives the quasiparticle levels, and our own scripts extrapolate them in plane waves and k-points and interpolate them onto a denser mesh of k-points.", "Coordinates of k are in the reciprocal axes of the conventional cell."], "caution": "Some of these results are doubtful; see the notes after them.", "values": {"band_gap_eV": 6.83, "gap_type": "direct, or nearly so", "valence_top_at": "zone-boundary point k = (0, 0.5, 1)", "conduction_bottom_at": "zone-boundary point k = (0, 0.5, 1)", "least_direct_gap_eV": 6.83, "numerical_error_eV": 0.08, "quasiparticle_weight_at_valence_top": 0.79, "quasiparticle_weight_at_conduction_bottom": 0.82, "gap_between_the_same_states_in_r²SCAN_eV": 4.75, "gap_between_the_same_states_with_bare_exchange_eV": 13.3, "band_gap_with_spin_orbit_eV": 6.83, "least_direct_gap_with_spin_orbit_eV": 6.83}, "structure": {"cell": {"a": 6.986, "c": 16.975}, "sites": [["Ba", "6c", 0, 0, 0.216], ["Mg", "3a", 0, 0, 0], ["C", "18f", 0.0583, 0.2121, 0.5896], ["O", "18f", 0.0265, 0.7772, 0.0778], ["N", "18f", 0.0595, 0.219, 0.4101]], "relaxed_in": "r²SCAN", "starting_structure": "a measured one from the Crystallography Open Database"}, "ground_state": {"method": "r²SCAN", "program": "dft", "energy_above_hull_meV_per_atom": 2, "band_gap_eV": 4.75, "magnetic_order": "none"}, "notes_on_the_results": {"notes": ["Other k-points, in another valley or along a flat band, lie so near an edge in energy that whether the gap is direct is too close to tell. Taken at face value, the valence band is 0.04 eV lower at a point near k = (0.33, 0.33, 0.5) than at the zone-boundary point k = (0, 0.5, 1).", "On 27 k-points, with the screening and the empty bands cut off at 100 eV, G₀W₀'s gap is an unconverged 6.60 eV. Extrapolating the mesh, from 8 and 27 points, changes that by −0.01 eV. Extrapolating the basis, by runs with harder PAW files and cutoffs of up to 260 eV on a coarser mesh, and by a remainder that is fitted to higher cutoffs in small cells, changes it by +0.24 eV. An edge lies between the mesh's points, where the correction is interpolated. The numerical error is about ±0.08 eV, mostly from the basis.", "Spin–orbit coupling changes r²SCAN's gap by under 0.02 eV."]}, "run_times": {"this_property": ["G₀W₀@r²SCAN quasiparticle energies with their ground state, 4 runs (21 atoms): from 10 s (4 k-points, 603 bands, 100 eV screening cutoff) to 38 s (4 k-points, 1,211 bands, 165 eV screening cutoff) on 4 vCPUs (AMD EPYC), summing to 81 s.", "G₀W₀@r²SCAN quasiparticle energies with their ground state, 2 runs (21 atoms): 15 s (3×3×3 k-mesh, 603 bands, 100 eV screening cutoff) and 31 s (4 k-points, 2,336 bands, 260 eV screening cutoff) on 16 vCPUs (AMD EPYC).", "r²SCAN single point with band energies (21 atoms, 50 k-points, bands at 5 k-points): 8 s on 4 vCPUs (AMD EPYC).", "r²SCAN+SOC single point with band energies (21 atoms, 50 k-points, with a search for the band edges over many further k-points): 17 s on 16 vCPUs (AMD EPYC).", "Together these used 23 vCPU-minutes."]}}